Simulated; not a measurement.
{"formula": "C4H6O2N2", "space_group": "Pc", "property": "relaxed structure and formation energy", "method": {"name": "r²SCAN+rVV10", "program": "dft", "known_error": "On molecular and organic crystals with hydrogen in our tests, none with a Hubbard U, it put 14 formation energies 0.1 eV per atom below their measured enthalpies, and made volumes 5% too small, on average. Its competing phases and elements may have used any of our builds. Put on one zero, their energies agreed within 0.13 meV per atom in nine of ten, but about one magnetic run in fifty ended in another state."}, "notes": ["The hull is built from a list of measured and predicted phases of these elements, in the same method. Most of those were relaxed by a learned potential and then loosely by DFT, which in a few left the potential's cell as it was.", "The formation energy leaves out zero-point energy, which matters with so much hydrogen, and in our tests those of compounds rich in N–H bonds lay 0.06 to 0.19 eV per atom below their measured enthalpies.", "The cohesive energy is relative to free atoms, and not to free molecules.", "An organic compound can lie far above the hull and still keep, since its bonds change only over high barriers.", "A label such as C1 counts that element's sites, in the structure's order.", "The formation energy is relative to graphite, H₂ molecules, O₂ molecules and N₂ molecules.", "In a crystal of molecules, the gap in r²SCAN+rVV10 was typically 35 to 45% narrower than by G₀W₀ in our tests."], "values": {"formation_energy_eV_per_atom": -0.326, "energy_above_hull_meV_per_atom": 248, "cohesive_energy_eV_per_atom": 4.62, "band_gap_eV": 5.25, "gap_is_direct": false, "least_direct_gap_eV": 5.46, "density_g_per_cm3": 1.49, "volume_Å3_per_atom": 9.07, "magnetic_order": "none", "dimensions_of_bonding": 0, "is_polar": true, "nearest_neighbours_Å": {"H–O": 1.0, "H–N": 1.02, "C–H": 1.09, "C–N": 1.15, "C–O": 1.24}, "neighbours": {"C1": "3 H at 1.09 Å and 1 N at 1.45 Å", "C2": "1 O at 1.24 Å, 1 N at 1.32 Å (O–C–N 126°) and 1 C at 1.53 Å", "C3": "1 H at 1.10 Å, 1 O at 1.40 Å and 2 C at 1.47 and 1.53 Å", "C4": "1 N at 1.15 Å and 1 C at 1.47 Å (N–C–C 175°)", "H1, H4, H5 and H6": "1 C at 1.09 to 1.10 Å", "H2": "1 N at 1.02 Å, facing 1 N at 2.04 Å (N–H···N 145°)", "H3": "1 O at 1.00 Å, facing 1 O at 1.63 Å (O–H···O 164°)", "O1": "1 H at 1.00 Å and 1 C at 1.40 Å", "O2": "1 C at 1.24 Å", "N1": "1 H at 1.02 Å and 2 C at 1.32 and 1.45 Å (C–N–C 122°)", "N2": "1 C at 1.15 Å"}, "lowest_mixture_of_other_formulas": [{"formula": "NH4CH2O2N", "space_group": "Ibam", "share_of_atoms": 0.786, "formation_energy_eV_per_atom": -0.731, "structure_is_from": "the Materials Project"}, {"formula": "C", "share_of_atoms": 0.214}], "energy_above_that_mixture_meV_per_atom": 248}, "measured": ["Measured at 100 K: a = 7.945 Å, b = 3.949 Å, c = 10.520 Å and β = 125.48° (Kresge et al., Acta Crystallographica C, 1999; COD 2009176). The relaxed volume is 5.6% smaller. In the measured cell, the relaxed fractional coordinates put every atom but H within 0.12 Å of its measured place, and every H within 0.26 Å. A measured place of H is often rough, above all where it was found with X-rays, which hardly see H and put it too near the atom that it is bonded to.", "Measured: volume 9.60 Å³/atom (100 K, diffraction)."], "structure": {"cell": {"a": 7.848, "b": 3.842, "c": 10.323, "beta": 125.36}, "sites": [["C", "2a", 0, 0.0243, 0], ["C", "2a", 0.334, 0.0505, 0.0363], ["C", "2a", 0.4507, 0.1719, 0.9662], ["C", "2a", 0.6535, 0.3244, 0.0909], ["H", "2a", 0.0522, 0.1373, 0.1144], ["H", "2a", 0.0714, 0.2791, 0.8533], ["H", "2a", 0.3493, 0.3202, 0.7555], ["H", "2a", 0.4835, 0.0686, 0.4266], ["H", "2a", 0.8421, 0.1122, 0.909], ["H", "2a", 0.9992, 0.2583, 0.509], ["O", "2a", 0.334, 0.404, 0.8395], ["O", "2a", 0.4299, 0.1251, 0.6601], ["N", "2a", 0.1343, 0.1326, 0.9532], ["N", "2a", 0.8123, 0.4567, 0.1793]], "relaxed_in": "r²SCAN+rVV10", "before_relaxation": {"source": "a measured one from the Crystallography Open Database", "space_group": "Pc", "cell": {"a": 7.945, "b": 3.949, "c": 10.52, "beta": 125.48}, "sites": [["C", "2a", 0, 0.0522, 0], ["C", "2a", 0.3309, 0.0569, 0.0356], ["C", "2a", 0.4497, 0.1627, 0.9677], ["C", "2a", 0.6514, 0.3138, 0.0927], ["H", "2a", 0.0523, 0.1536, 0.1016], ["H", "2a", 0.0838, 0.265, 0.8677], ["H", "2a", 0.3456, 0.3317, 0.7696], ["H", "2a", 0.4776, 0.0453, 0.4285], ["H", "2a", 0.8598, 0.1352, 0.922], ["H", "2a", 0.9973, 0.1949, 0.5076], ["O", "2a", 0.3373, 0.3908, 0.8425], ["O", "2a", 0.4232, 0.113, 0.6575], ["N", "2a", 0.1351, 0.1457, 0.9534], ["N", "2a", 0.8073, 0.4394, 0.1818]]}}, "notes_on_the_results": {"notes": ["DFT reaches this structure both by itself and after a learned potential has taken the relaxation's first steps. No distortion of lower symmetry was looked for, except any that an order of spins or orbitals brings, so the crystal may be unstable against one.", "Its volume ends 6% smaller than in the measured structure from which it began. The calculation leaves out thermal and zero-point expansion.", "The strongest bonds, judged by their lengths, form separate C₄H₆O₂N₂ groups, and the shortest contact between those is H–O at 1.63 Å. Between atoms other than H it is O–O at 2.60 Å.", "Another structure of this formula, a measured one (COD 2014742) in space group P2_1/c, made of separate C₄H₆O₂N₂ molecules whose atoms are bonded differently, lies 103 meV per atom below the crystal. That structure has a formation energy of −0.429 eV per atom and 7.9 Å³ per atom, and is listed with 28 atoms in its primitive cell. On its own mesh of k-points, that structure's gap is 4.7 eV in r²SCAN+rVV10.", "No moments survive from a start with parallel spins.", "The band gap is indirect, from the zone-boundary point k = (0, 0.5, 0) to a point near k = (0.23, 0, 0.13). The least direct gap lies at a point near k = (0.28, 0, 0.02). Here k is in the reciprocal axes of the conventional cell."]}, "run_times": {"relaxation_and_ground_state": ["The learned potential PET-MAD, first guess at the structure, which DFT may not use (28 atoms): 17 s on 4 vCPUs (Intel Xeon).", "r²SCAN+rVV10 single point, 2 runs (28 atoms, 36 k-points, spin-polarised): 9 s each on 16 vCPUs (AMD EPYC).", "r²SCAN+rVV10 relaxation, 4 runs (28 atoms): from 11 s (30 k-points, 7 steps) to 21 s (36 k-points, 14 steps) on 16 vCPUs (AMD EPYC), summing to 57 s.", "r²SCAN+rVV10 single point with band energies, 3 runs (28 atoms, 36 k-points): from 7 s (bands at 29 k-points) to 10 s (bands at 43 k-points) on 16 vCPUs (AMD EPYC), summing to 27 s.", "Together these used 28 vCPU-minutes."]}}